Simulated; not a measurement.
{"formula": "Y2AgAu", "space_group": "P4/mmm", "property": "optical response and colour of a metal", "method": {"name": "r²SCAN", "program": "dft", "known_error": "In our tests on 21 metals, its reflectance near 633 nm missed the measured one by 4 percentage points in the median, but by 19 to 28 in copper, TiN and AuAl₂, and in an earlier test by 38 in VN."}, "notes": ["The spectrum is that of independent particles, without local fields or spin–orbit coupling. The free electrons' damping isn't calculated, but taken as 0.1 eV. The transitions between bands are smeared by 0.1 eV, and their lifetimes, which would smooth peaks and dips, are left out.", "A reflectance is a flat surface's at normal incidence, and the colour is that of its mirror reflection in daylight. They and ε are means over polarisations. The film is free-standing and has that mean ε, and the sunlight is AM1.5G. The sphere is far smaller than the wavelength, and a value for a range is a mean over photon energy. The dip is the lowest clear local minimum from 390 to 750 nm, and its place is only rough.", "r²SCAN puts the filled d bands of Ag and Au too high, so any transitions from them begin too low, in a true metal by some tenths of an eV.", "The lowest plasmon is taken as the first energy at which ε₁ rises through zero with an ε₂ under 2, or under 5 if that zero is sharp. The strongest peak of energy loss can lie far higher. Over 8 eV ε₁ often grazes zero, so the plasmon can be many eV wide, and another zero could have counted. Its energy hasn't been tested against measurement."], "values": {"unscreened_plasma_energy_of_free_electrons_eV": 5.0, "least_unscreened_plasma_energy_over_polarisations_eV": 4.86, "polarisation_of_plasmon_and_onset": "none, as they are those of the mean ε", "lowest_plasmon_eV": 11.71, "interband_onset_eV": null, "reflectance_percent": {"450 nm": 27, "550 nm": 39, "633 nm": 52, "650 nm": 55}, "permittivity_at_633_nm": {"ε1": -3.8, "ε2": 5.8}, "dip_in_reflectance": {"wavelength_nm": 430, "reflectance_percent": 26}, "interband_ε2": {"0.5 eV": 64, "0.75 eV": 50, "1 eV": 24, "1.25 eV": 10, "1.5 eV": 6.2, "2 eV": 5.5, "3 eV": 5.5, "5 eV": 5.9}, "plasmonic_quality_−ε1/ε2_at_633_nm": 0.65, "colour_CIELAB": {"L*": 70, "a*": 4, "b*": 16, "C*": 17}, "sunlight_absorbed_by_an_opaque_piece_percent": 38, "daylight_through_a_10_nm_film_percent": 55, "width_of_hyperbolic_range_eV": 0.0, "absorption_of_a_small_sphere_in_water_um2_per_um3": {"400 to 700 nm": 32, "700 to 1350 nm": 6.9}, "mean_interband_ε2_from_800_to_2500_nm": 29}, "structure": {"cell": {"a": 5.091, "c": 3.603}, "sites": [["Y", "2e", 0, 0.5, 0.5], ["Ag", "1a", 0, 0, 0], ["Au", "1c", 0.5, 0.5, 0]], "relaxed_in": "r²SCAN", "starting_structure": "a calculated one from the Alexandria database"}, "ground_state": {"method": "r²SCAN", "program": "dft", "energy_above_hull_meV_per_atom": 12, "magnetic_order": "none"}, "notes_on_the_results": {"notes": ["The free electrons' plasma energy is 5.00 eV (4.9 across c and 5.3 along c). The mean ε₁ first rises through zero at 2.56 eV, but with an ε₂ of 5.5 that is too damped to count as a plasmon. The lowest zero that is sharp, or has little loss, is the plasmon at 11.71 eV.", "Up to 8 eV, the mean ε₂ of the transitions between bands has local peaks of 9.2 at 4.2 eV and 7.6 at 6.3 eV. It is already over 1 at 0.3 eV, the lowest energy that is looked at, so no onset is given. A clear window, in which it stays under 1 just above the plasmon, is looked for only where the plasmon lies under 5 eV.", "Between 0.5 and 5 eV, a small sphere of it in water absorbs with its most prominent peak at 2.03 eV, where its cross-section for each volume is 37 μm² per μm³ and ε is −2.9 + 5.4i. By 5 eV that cross-section has risen further, to 75. The sphere's plasmon needs ε₁ near −3.5 and a small ε₂.", "From 5.89 eV to 6.02 eV, ε₁ is negative for one polarisation and positive for another. But to count as hyperbolic it has to be larger in size than ε₂ in both, and no such range is 0.05 eV wide. Within that stretch it comes nearest at 5.96 eV, where ε is −0.17 + 7.0i across c and 1.3 + 6.7i along c."]}, "run_times": {"this_property": ["r²SCAN single point with independent-particle optics (4 atoms, 648 k-points, 324-point k-mesh for the optics, 68 bands, k·p interpolation between the k-points): 43 s on 4 vCPUs (Intel Xeon)."]}}